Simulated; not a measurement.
{"material": "amorphous SiO₂/largely crystalline HfO₂ with an oxide layer of 50% La and 50% Mo", "family": "dipole layers between amorphous silica and largely crystalline hafnia", "design": {"dopant": "La", "codopant": "Mo", "share": 50}, "added_cations_1e14_per_cm2": {"La": 3.63, "Mo": 3.63}, "method": "Learned potentials made this structure. NEP89 quenched the two films, and PET-MAD relaxed them, and then, with every mass set to 25 u, melted the middle of the stack at 5000 K, held it at 3200 K for 4.5 ps, cooled it to 1400 K in 9 ps and then to 100 K, and relaxed it. r²SCAN at 500 eV (PAW, Γ point, dipole correction) then relaxed it for up to 12 steps, towards 0.12 eV/Å. Atoms tagged 0 stayed where the potentials put them, and those tagged 2 moved as one body. The undoped stacks' and crystalline oxides' values were calculated beforehand in the DFT code, with the same PAW files. A threshold shift is the vacuum step of a blank, which is the same stack with a layer of HfO₂, less this stack's.", "check_against_measurements": "This method missed its check: for six elements, differences between mean shifts were 0.32 V off, where 0.25 was allowed and predicting no change gives 0.44. That supports a large change's direction, and not its size. The other quantities are unchecked. No measured shift was compared for Mo.", "limits": "There is no silicon channel, gate metal or fixed charge, and the layer was put at the interface by hand. The potentials have no explicit long-range electrostatics. PET-MAD's energies favour large dipoles more than r²SCAN's do, so it probably exaggerates differences between layers. The slab's free faces can set its gap. The melt's height is fixed by an assumed volume for each oxide, which the added thickness mostly repeats.", "note": "This is one small glass. Its step scatters from glass to glass by 0.6 to 1.2 V, depending on the layer, so only the mean of many is a prediction. A state's shares are as the DFT code divides it among the atoms, and another division would give other shares.", "zero_of_the_shifts": "The blank only adds HfO₂ to HfO₂, which should shift nothing, yet its vacuum step lies 0.26 ± 0.05 V from that of the stack with no layer, for an unknown cause. So the zero of these shifts is unsure by about that much, and those from the blank were mostly more negative than the measured ones.", "threshold_shift_of_all_cells_V": {"mean": -0.446, "standard_error": 0.066, "cells": 127, "mean_from_the_stack_with_no_layer": -0.179}, "r2SCAN": {"vacuum_step_hafnia_less_silica_eV": -0.507, "slab_gap_eV": 2.179, "highest_filled_state_shares": {"O": 0.95, "Si": 0.0, "Hf": 0.04, "La": 0.01, "Mo": 0.01}, "lowest_empty_state_shares": {"O": 0.39, "Si": 0.02, "Hf": 0.0, "La": 0.03, "Mo": 0.57}, "threshold_shift_V": -0.77, "largest_force_left_eV_per_angstrom": 0.102, "dopants": {"La": {"effective_coordination_number": 5.46, "oxygen_bond_angstrom": 2.415, "share_of_its_oxygens_on_Si": 0.29, "share_of_its_oxygens_on_Hf": 0.41}, "Mo": {"effective_coordination_number": 4.28, "oxygen_bond_angstrom": 1.805, "share_of_its_oxygens_on_Si": 0.22, "share_of_its_oxygens_on_Hf": 0.44}}, "Si_O_Si_bridges": 45, "oxygens_on_one_Si": 7, "O_O_bonds": 0}, "structure_from_the_learned_potentials": {"cell_angstrom": [10.5, 10.5, 30.0], "elements": "O O O O O O Si O Si Si Si O O O O O Si Si Si O O O O O O Si Si Si O O O Si O O O O Si O O O O Si O O O O Si Si O O Si Si O O Si O O O O O Si Si Si Si O O O Si O O O Si O O Hf O O Hf Hf Hf O O O Hf O O O O Hf O O O Hf O O Hf O O O O Hf O Hf O O Hf O O O O O O Hf Hf Hf O Hf Hf O O O Hf Hf O Hf O O O Hf O Hf O O O O O O O O Hf Hf O O Hf O O O La La O O Mo O O O Mo O O Mo O Mo O O O O O O La La O", "tags": "01000110010010111010110110011101111010000110111101110000110000011010101022221112112112212212212122211122122221112211111112221112121121212122221111111111111111111111111111", "positions_angstrom": [[2.609, 7.785, 8.147], [9.102, 4.434, 11.654], [5.663, 5.964, 8.364], [4.306, 8.141, 6.198], [8.296, 1.01, 6.035], [6.817, 8.277, 11.847], [9.895, 0.437, 11.91], [8.242, 5.737, 7.359], [5.286, 4.387, 8.298], [8.548, 3.077, 10.922], [10.488, 8.053, 6.312], [6.395, 3.799, 7.288], [9.554, 1.58, 14.518], [2.153, 3.563, 5.578], [5.126, 3.824, 9.814], [1.574, 9.886, 8.821], [0.225, 4.575, 11.879], [8.825, 5.439, 5.872], [1.305, 8.283, 8.897], [3.838, 4.085, 7.636], [4.896, 1.222, 10.037], [9.296, 7.475, 11.65], [0.274, 1.742, 5.868], [6.985, 2.732, 11.078], [6.199, 0.114, 12.792], [6.728, 1.001, 6.365], [0.624, 3.317, 6.113], [1.805, 9.839, 13.67], [7.721, 6.9, 9.662], [10.236, 10.297, 10.481], [6.477, 1.127, 7.993], [5.781, 0.229, 9.128], [0.861, 2.916, 15.906], [6.939, 10.182, 10.158], [4.567, 2.476, 12.22], [6.797, 8.0, 7.383], [0.316, 3.309, 9.2], [1.538, 8.068, 5.795], [9.853, 0.628, 8.063], [2.889, 5.972, 6.123], [6.051, 10.086, 5.942], [0.416, 7.521, 11.822], [1.084, 1.907, 9.504], [4.785, 4.361, 5.219], [4.819, 1.181, 14.636], [0.86, 4.277, 10.398], [3.88, 1.492, 13.369], [0.46, 0.457, 9.207], [9.567, 6.902, 5.574], [9.183, 3.156, 9.419], [7.151, 9.884, 11.755], [7.788, 7.1, 11.248], [9.976, 4.324, 5.543], [4.895, 9.647, 8.263], [7.15, 6.618, 8.176], [6.222, 2.207, 5.382], [1.276, 0.201, 15.068], [1.124, 7.707, 10.379], [7.487, 4.775, 5.109], [0.604, 3.731, 7.667], [3.409, 4.463, 6.102], [5.507, 8.925, 6.945], [6.265, 3.812, 5.668], [5.368, 2.57, 10.812], [3.212, 0.027, 12.907], [0.049, 7.833, 7.964], [9.319, 1.916, 11.708], [2.859, 7.511, 6.563], [7.098, 5.837, 12.038], [9.984, 9.557, 5.964], [8.64, 10.058, 12.404], [9.77, 0.587, 6.456], [8.862, 3.638, 22.876], [1.87, 8.889, 22.883], [7.113, 10.303, 23.362], [3.613, 1.243, 24.891], [5.432, 6.352, 19.885], [10.268, 3.287, 17.69], [1.64, 0.777, 19.796], [5.364, 2.39, 24.464], [6.841, 3.93, 14.313], [3.622, 7.699, 20.819], [3.618, 8.934, 24.842], [7.332, 2.243, 18.715], [0.741, 0.588, 12.796], [1.866, 6.168, 23.074], [7.116, 6.494, 24.886], [0.243, 10.123, 21.176], [7.114, 5.053, 23.36], [1.865, 3.64, 22.879], [10.09, 7.816, 16.39], [5.368, 3.636, 22.878], [3.614, 10.302, 23.365], [3.679, 4.853, 21.297], [8.864, 8.887, 22.88], [5.518, 4.186, 20.388], [0.116, 6.494, 24.888], [5.363, 0.916, 23.076], [7.115, 1.244, 24.886], [3.773, 4.611, 18.921], [8.942, 6.031, 20.538], [5.469, 6.474, 14.292], [8.864, 2.391, 24.462], [3.616, 3.685, 24.836], [10.154, 7.632, 20.866], [1.867, 7.638, 24.466], [1.865, 0.917, 23.075], [0.114, 1.245, 24.889], [3.616, 6.492, 24.887], [10.449, 4.783, 21.271], [7.306, 4.849, 21.226], [1.177, 4.015, 18.735], [0.115, 10.304, 23.364], [3.615, 5.053, 23.36], [8.788, 9.399, 20.578], [5.021, 9.108, 16.293], [4.654, 0.717, 19.786], [1.968, 3.92, 20.551], [3.089, 2.249, 20.254], [8.556, 2.036, 17.083], [6.122, 0.808, 18.012], [5.366, 7.64, 24.462], [1.865, 2.39, 24.464], [0.114, 8.935, 24.84], [5.682, 8.202, 20.905], [3.25, 0.58, 18.398], [6.38, 3.938, 18.608], [8.865, 0.914, 23.074], [1.58, 8.269, 20.83], [5.363, 8.888, 22.877], [6.586, 9.33, 17.521], [6.959, 9.934, 21.295], [5.366, 6.165, 23.072], [5.92, 2.184, 20.384], [7.112, 8.936, 24.836], [7.615, 7.577, 20.68], [7.115, 3.687, 24.838], [5.366, 9.225, 19.244], [0.112, 3.686, 24.835], [0.114, 5.054, 23.361], [8.865, 7.64, 24.465], [8.866, 6.166, 23.074], [8.528, 1.194, 20.158], [9.317, 2.756, 21.055], [8.979, 3.658, 19.316], [7.296, 7.302, 17.031], [3.492, 7.225, 17.849], [7.076, 1.53, 14.918], [2.837, 9.342, 16.97], [3.458, 10.295, 21.147], [0.742, 6.019, 12.355], [6.926, 5.618, 13.876], [7.65, 10.063, 15.934], [0.461, 1.338, 18.242], [2.569, 2.283, 13.892], [0.743, 2.165, 14.338], [0.657, 2.267, 20.896], [9.38, 4.863, 16.551], [3.593, 6.329, 19.344], [9.29, 6.406, 18.625], [8.936, 6.594, 16.887], [0.945, 8.654, 12.826], [1.533, 9.245, 19.111], [8.239, 6.39, 14.706], [0.508, 3.551, 13.11], [1.843, 6.302, 19.953], [8.467, 9.416, 18.584], [4.951, 8.935, 14.051], [9.782, 10.376, 16.806], [2.748, 8.788, 14.592]]}, "structure_after_r2SCAN": {"cell_angstrom": [10.5, 10.5, 30.0], "elements": "O O O O O O Si O Si Si Si O O O O O Si Si Si O O O O O O Si Si Si O O O Si O O O O Si O O O O Si O O O O Si Si O O Si Si O O Si O O O O O Si Si Si Si O O O Si O O O Si O O Hf O O Hf Hf Hf O O O Hf O O O O Hf O O O Hf O O Hf O O O O Hf O Hf O O Hf O O O O O O Hf Hf Hf O Hf Hf O O O Hf Hf O Hf O O O Hf O Hf O O O O O O O O Hf Hf O O Hf O O O La La O O Mo O O O Mo O O Mo O Mo O O O O O O La La O", "tags": "01000110010010111010110110011101111010000110111101110000110000011010101022221112112112212212212122211122122221112211111112221112121121212122221111111111111111111111111111", "positions_angstrom": [[2.609, 7.785, 8.147], [9.031, 4.485, 11.608], [5.663, 5.964, 8.364], [4.306, 8.141, 6.198], [8.296, 1.01, 6.035], [6.774, 8.318, 11.828], [9.822, 0.471, 11.872], [8.242, 5.737, 7.359], [5.286, 4.387, 8.298], [8.491, 3.123, 10.877], [10.488, 8.053, 6.312], [6.395, 3.799, 7.288], [9.426, 1.657, 14.454], [2.153, 3.563, 5.578], [5.11, 3.833, 9.802], [1.566, 9.899, 8.831], [0.151, 4.634, 11.852], [8.825, 5.439, 5.872], [1.303, 8.294, 8.9], [3.838, 4.085, 7.636], [4.88, 1.229, 10.023], [9.239, 7.508, 11.625], [0.274, 1.742, 5.868], [6.936, 2.76, 11.09], [6.11, 0.196, 12.694], [6.728, 1.001, 6.365], [0.624, 3.317, 6.113], [1.682, 9.945, 13.612], [7.72, 6.932, 9.642], [10.184, 10.286, 10.465], [6.477, 1.127, 7.993], [5.773, 0.237, 9.126], [0.674, 3.069, 15.859], [6.941, 10.197, 10.129], [4.467, 2.54, 12.18], [6.797, 8.0, 7.383], [0.268, 3.33, 9.197], [1.538, 8.068, 5.795], [9.853, 0.628, 8.063], [2.889, 5.972, 6.123], [6.051, 10.086, 5.942], [0.352, 7.568, 11.809], [1.024, 1.926, 9.531], [4.785, 4.361, 5.219], [4.696, 1.232, 14.566], [0.799, 4.322, 10.378], [3.742, 1.58, 13.323], [0.44, 0.462, 9.222], [9.567, 6.902, 5.574], [9.126, 3.206, 9.37], [7.099, 9.923, 11.736], [7.735, 7.139, 11.227], [9.976, 4.324, 5.543], [4.895, 9.647, 8.263], [7.15, 6.618, 8.176], [6.222, 2.207, 5.382], [1.132, 0.315, 15.019], [1.11, 7.724, 10.38], [7.487, 4.775, 5.109], [0.604, 3.731, 7.667], [3.409, 4.463, 6.102], [5.507, 8.925, 6.945], [6.265, 3.812, 5.668], [5.324, 2.582, 10.808], [3.086, 0.13, 12.834], [0.049, 7.833, 7.964], [9.276, 1.95, 11.619], [2.859, 7.511, 6.563], [7.0, 5.868, 11.956], [9.984, 9.557, 5.964], [8.576, 10.107, 12.4], [9.77, 0.587, 6.456], [8.534, 3.842, 22.773], [1.541, 9.093, 22.78], [6.784, 10.507, 23.259], [3.284, 1.447, 24.788], [5.089, 6.544, 19.796], [9.941, 3.487, 17.575], [1.266, 0.97, 19.683], [5.036, 2.594, 24.361], [6.591, 4.126, 14.322], [3.281, 7.868, 20.728], [3.29, 9.138, 24.739], [6.995, 2.447, 18.605], [0.658, 0.669, 12.746], [1.537, 6.371, 22.971], [6.787, 6.698, 24.783], [-0.082, 10.326, 21.071], [6.786, 5.257, 23.257], [1.537, 3.844, 22.776], [9.869, 8.045, 16.291], [5.039, 3.84, 22.774], [3.285, 10.506, 23.262], [3.34, 5.049, 21.2], [8.536, 9.091, 22.777], [5.196, 4.403, 20.283], [-0.213, 6.698, 24.785], [5.034, 1.12, 22.973], [6.786, 1.448, 24.783], [3.447, 4.746, 18.847], [8.609, 6.256, 20.423], [5.228, 6.637, 14.106], [8.535, 2.595, 24.358], [3.287, 3.889, 24.733], [9.817, 7.839, 20.764], [1.538, 7.842, 24.363], [1.536, 1.121, 22.972], [-0.215, 1.449, 24.786], [3.288, 6.696, 24.784], [10.105, 4.984, 21.157], [7.003, 5.031, 21.122], [0.837, 4.195, 18.635], [-0.214, 10.508, 23.261], [3.286, 5.257, 23.257], [8.452, 9.606, 20.494], [4.739, 9.183, 16.291], [4.294, 0.929, 19.65], [1.625, 4.11, 20.452], [2.712, 2.421, 20.132], [8.221, 2.243, 16.939], [5.792, 0.994, 17.915], [5.037, 7.843, 24.359], [1.536, 2.594, 24.361], [-0.215, 9.139, 24.736], [5.321, 8.399, 20.802], [2.884, 0.752, 18.281], [6.072, 4.162, 18.516], [8.536, 1.118, 22.971], [1.262, 8.452, 20.734], [5.034, 9.092, 22.774], [6.3, 9.532, 17.465], [6.622, 10.136, 21.189], [5.037, 6.369, 22.968], [5.556, 2.398, 20.249], [6.784, 9.14, 24.733], [7.271, 7.786, 20.535], [6.786, 3.891, 24.735], [5.024, 9.417, 19.139], [-0.217, 3.89, 24.732], [-0.214, 5.258, 23.258], [8.537, 7.843, 24.362], [8.537, 6.37, 22.971], [8.167, 1.423, 20.058], [8.966, 2.99, 20.94], [8.645, 3.853, 19.172], [7.071, 7.511, 16.891], [3.129, 7.307, 17.74], [6.926, 1.757, 14.814], [2.546, 9.431, 16.917], [3.148, 10.478, 21.034], [0.681, 6.068, 12.346], [6.706, 5.782, 13.79], [7.322, 10.237, 15.832], [0.089, 1.521, 18.129], [2.461, 2.384, 13.89], [0.625, 2.248, 14.33], [0.291, 2.463, 20.797], [9.154, 5.079, 16.411], [3.243, 6.464, 19.26], [9.011, 6.613, 18.508], [8.707, 6.81, 16.766], [0.818, 8.743, 12.787], [1.18, 9.422, 19.013], [7.996, 6.615, 14.599], [0.41, 3.605, 13.072], [1.494, 6.482, 19.877], [8.166, 9.626, 18.496], [4.849, 9.098, 14.066], [9.487, 10.535, 16.697], [2.609, 8.902, 14.525]]}, "run_times": ["melt and quench of 2 cells with the learned potential PET-MAD, 64 runs (170 atoms): 2,538 to 6,444 s each on 4 vCPUs (AMD EPYC, Intel Xeon).", "r²SCAN relaxation, 128 runs (170 atoms): 143 to 1,009 s each on 16 vCPUs (AMD EPYC, Intel Xeon).", "HSE06 single point, 4 runs (170 atoms): 505 to 1,265 s each on 16 vCPUs (AMD EPYC, Intel Xeon)."]}